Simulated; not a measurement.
{"material": "amorphous SiO₂/largely crystalline HfO₂ with an oxide layer of 75% B and 25% Pm", "family": "dipole layers between amorphous silica and largely crystalline hafnia", "design": {"dopant": "B", "codopant": "Pm", "share": 25}, "added_cations_1e14_per_cm2": {"B": 5.44, "Pm": 1.81}, "method": "Learned potentials made this structure. NEP89 quenched the two films, and PET-MAD relaxed them, and then, with every mass set to 25 u, melted the middle of the stack at 5000 K, held it at 3200 K for 4.5 ps, cooled it to 1400 K in 9 ps and then to 100 K, and relaxed it. r²SCAN in our DFT code at 500 eV (PAW, Γ point, dipole correction) then relaxed it for up to 12 steps, towards 0.12 eV/Å. Atoms tagged 0 stayed where the potentials put them, and those tagged 2 moved as one body. The undoped stacks' and crystalline oxides' values were calculated beforehand in our DFT code, with the same PAW files. A threshold shift is the vacuum step of a blank, which is the same stack with a layer of HfO₂, less this stack's. The learned potential is poor for open 4f shells, so it melted La in place of Pm, and only the DFT relaxation tells the two apart. There Pm is trivalent, with its 4f electrons held in the core, so their levels are left out of the gap.", "check_against_measurements": "This method missed its check: for six elements, differences between mean shifts were 0.32 V off, where 0.25 was allowed and predicting no change gives 0.44. That supports a large change's direction, and not its size. The other quantities are unchecked. No measured shift was compared for B. No measured shift was compared for Pm.", "limits": "There is no silicon channel, gate metal or fixed charge, and the layer was put at the interface by hand. The potentials have no explicit long-range electrostatics. PET-MAD's energies favour large dipoles more than r²SCAN's do, so it probably exaggerates differences between layers. The slab's free faces can set its gap. The melt's height is fixed by an assumed volume for each oxide, which the added thickness mostly repeats.", "note": "This is one small glass. Its step scatters from glass to glass by 0.6 to 1.2 V, depending on the layer, so only the mean of many is a prediction. A state's shares are as our DFT code divides it among the atoms, and another division would give other shares.", "caution": "Some of these results are doubtful; see the notes after them.", "zero_of_the_shifts": "The blank only adds HfO₂ to HfO₂, which should shift nothing, yet its vacuum step lies 0.26 ± 0.05 V from that of the stack with no layer, for an unknown cause. So the zero of these shifts is unsure by about that much, and those from the blank were mostly more negative than the measured ones.", "threshold_shift_of_all_cells_V": {"mean": -0.311, "standard_error": 0.077, "cells": 128, "mean_from_the_stack_with_no_layer": -0.047}, "r2SCAN": {"vacuum_step_hafnia_less_silica_eV": -2.66, "slab_gap_eV": 3.807, "highest_filled_state_shares": {"Si": 0.02, "O": 0.94, "Hf": 0.0, "B": 0.02, "Pm": 0.01}, "lowest_empty_state_shares": {"Si": 0.0, "O": 0.39, "Hf": 0.61, "B": 0.0, "Pm": 0.0}, "threshold_shift_V": 0.258, "largest_force_left_eV_per_angstrom": 0.107, "dopants": {"B": {"effective_coordination_number": 3.09, "oxygen_bond_angstrom": 1.39, "share_of_its_oxygens_on_Si": 0.47, "share_of_its_oxygens_on_Hf": 0.35}, "Pm": {"effective_coordination_number": 4.99, "oxygen_bond_angstrom": 2.32, "share_of_its_oxygens_on_Si": 0.33, "share_of_its_oxygens_on_Hf": 0.58}}, "Si_O_Si_bridges": 43, "oxygens_on_one_Si": 10, "O_O_bonds": 0}, "structure_from_the_learned_potentials": {"cell_angstrom": [10.5, 10.5, 29.0], "elements": "Si O O O O O Si Si Si O O Si O O O O Si O Si O O Si Si O O O Si O O Si O O Si Si O Si O Si O O Si Si Si O O O O O Si O O O O O O O O O Si O O O Si O Si O Si O O O Si O Hf Hf Hf O O O O O O O O O O O O Hf Hf Hf O O Hf Hf Hf O Hf Hf O Hf Hf O O O O O Hf O O O Hf Hf O Hf O O O Hf O Hf O O O O O O O O Hf O O O O O O Hf Hf Hf O Hf O O O O O B O B O B O B O B O Pm Pm O O O O O B O", "tags": "11100010111010010101100000010100011110001100100101010010101101101001010122221122211221111112112221212121112211112111221221111222221221212221112211111111111111111111", "positions_angstrom": [[9.908, 6.704, 10.895], [9.157, 5.53, 10.017], [6.344, 1.078, 10.472], [1.648, 9.165, 5.814], [3.771, 7.743, 5.436], [7.476, 1.032, 6.077], [2.993, 2.466, 12.506], [8.667, 5.42, 8.49], [7.331, 8.01, 14.693], [2.252, 1.062, 12.699], [8.14, 4.911, 12.859], [5.131, 8.196, 6.223], [0.345, 9.759, 12.831], [7.151, 5.95, 8.37], [3.136, 3.356, 7.379], [6.887, 8.491, 13.192], [9.757, 3.975, 6.467], [8.579, 7.213, 11.752], [4.71, 3.02, 7.351], [4.239, 2.416, 11.46], [1.946, 4.383, 9.547], [0.182, 9.459, 6.43], [2.316, 7.725, 6.132], [6.136, 0.165, 8.099], [9.752, 8.157, 6.092], [8.655, 4.036, 7.656], [6.038, 0.501, 6.539], [2.421, 9.314, 11.614], [9.465, 2.635, 5.662], [2.017, 4.906, 11.126], [4.958, 1.707, 6.413], [1.26, 6.576, 5.713], [10.224, 6.617, 6.277], [3.755, 8.628, 11.121], [3.484, 2.701, 14.091], [5.533, 2.482, 10.46], [8.259, 9.234, 15.305], [5.891, 5.716, 7.381], [1.317, 1.88, 8.68], [0.708, 3.971, 7.184], [5.997, 10.187, 9.702], [6.632, 4.678, 12.297], [0.189, 0.71, 8.839], [9.818, 6.382, 7.849], [8.627, 9.836, 11.745], [0.458, 9.828, 8.006], [9.933, 0.17, 5.714], [6.561, 3.57, 11.119], [9.016, 1.282, 6.43], [0.747, 5.916, 11.4], [6.062, 6.858, 6.207], [0.063, 0.373, 10.388], [9.345, 1.273, 8.051], [4.539, 5.926, 8.272], [4.522, 9.793, 10.274], [2.402, 7.455, 7.742], [10.44, 8.223, 10.528], [9.585, 5.311, 5.539], [1.936, 10.011, 12.986], [1.898, 3.539, 12.008], [4.741, 8.423, 7.794], [4.296, 7.748, 12.369], [10.176, 9.632, 11.356], [5.104, 2.772, 8.895], [7.645, 8.562, 11.743], [5.697, 9.625, 5.716], [1.774, 3.389, 8.25], [3.416, 5.54, 11.614], [5.662, 4.224, 6.781], [8.234, 6.634, 14.591], [3.788, 7.325, 8.549], [6.824, 8.886, 10.337], [4.296, 4.519, 23.124], [7.796, 9.771, 23.143], [6.046, 1.854, 22.028], [7.796, 0.739, 21.75], [2.549, 7.761, 19.872], [9.487, 9.745, 19.783], [6.048, 8.477, 23.512], [4.297, 3.266, 21.54], [7.8, 8.52, 21.557], [4.31, 2.306, 17.982], [4.47, 7.226, 17.744], [6.044, 5.666, 23.557], [6.043, 0.42, 23.564], [1.194, 2.696, 14.729], [6.174, 9.746, 19.435], [10.147, 2.738, 15.859], [4.435, 8.398, 19.368], [6.131, 6.162, 17.32], [6.113, 7.298, 19.918], [4.296, 0.738, 21.742], [9.478, 6.034, 17.898], [0.828, 3.48, 19.502], [4.296, 9.773, 23.139], [0.796, 0.74, 21.743], [0.796, 4.52, 23.13], [7.649, 3.554, 19.266], [4.298, 8.518, 21.556], [5.811, 0.838, 18.282], [7.794, 4.518, 23.128], [5.782, 4.693, 18.951], [2.546, 0.423, 23.56], [7.756, 4.689, 17.466], [7.822, 7.221, 17.817], [9.616, 4.571, 19.276], [2.548, 7.108, 22.037], [9.542, 3.227, 23.503], [7.759, 1.991, 18.05], [9.586, 2.103, 19.938], [4.199, 3.608, 19.489], [0.688, 8.461, 19.37], [9.549, 8.479, 23.513], [7.821, 8.548, 19.409], [1.029, 10.245, 18.364], [8.217, 9.841, 17.646], [7.797, 5.994, 21.744], [9.545, 1.857, 22.032], [4.321, 5.925, 13.839], [9.548, 7.11, 22.038], [2.548, 5.667, 23.558], [9.503, 0.65, 16.27], [8.52, 2.901, 14.922], [9.503, 7.2, 19.866], [3.921, 10.166, 18.374], [2.547, 3.227, 23.495], [0.791, 3.266, 21.546], [9.547, 0.422, 23.564], [2.546, 1.856, 22.026], [7.796, 3.267, 21.543], [5.255, 4.958, 15.831], [9.546, 5.667, 23.558], [0.798, 5.991, 21.744], [0.43, 7.373, 17.742], [0.796, 8.517, 21.556], [9.625, 0.73, 18.445], [0.796, 9.774, 23.139], [6.047, 7.109, 22.036], [6.045, 3.225, 23.497], [2.55, 1.069, 17.94], [6.026, 2.24, 19.919], [2.464, 4.566, 19.244], [4.297, 5.992, 21.739], [2.546, 8.479, 23.51], [2.72, 1.463, 16.025], [8.807, 5.63, 13.825], [3.388, 7.515, 10.038], [8.605, 10.055, 16.32], [10.426, 4.838, 16.372], [4.436, 6.288, 12.31], [1.561, 6.215, 15.188], [0.433, 5.537, 15.189], [2.439, 2.023, 19.835], [5.104, 5.021, 14.453], [0.576, 2.317, 17.789], [3.366, 7.594, 15.289], [6.501, 2.737, 15.684], [5.786, 5.969, 11.886], [6.023, 0.703, 16.39], [10.113, 5.328, 14.081], [6.099, 7.576, 15.656], [5.863, 4.124, 13.693], [2.481, 2.271, 14.967], [2.55, 9.406, 14.328]]}, "structure_after_r2SCAN": {"cell_angstrom": [10.5, 10.5, 29.0], "elements": "Si O O O O O Si Si Si O O Si O O O O Si O Si O O Si Si O O O Si O O Si O O Si Si O Si O Si O O Si Si Si O O O O O Si O O O O O O O O O Si O O O Si O Si O Si O O O Si O Hf Hf Hf O O O O O O O O O O O O Hf Hf Hf O O Hf Hf Hf O Hf Hf O Hf Hf O O O O O Hf O O O Hf Hf O Hf O O O Hf O Hf O O O O O O O O Hf O O O O O O Hf Hf Hf O Hf O O O O O B O B O B O B O B O Pm Pm O O O O O B O", "tags": "11100010111010010101100000010100011110001100100101010010101101101001010122221122211221111112112221212121112211112111221221111222221221212221112211111111111111111111", "positions_angstrom": [[9.87, 6.728, 10.892], [9.132, 5.549, 10.023], [6.347, 1.075, 10.468], [1.648, 9.165, 5.814], [3.771, 7.743, 5.436], [7.476, 1.032, 6.077], [2.919, 2.505, 12.394], [8.667, 5.42, 8.49], [6.965, 7.991, 14.499], [2.128, 1.147, 12.686], [7.999, 4.954, 12.778], [5.131, 8.196, 6.223], [0.281, 9.792, 12.814], [7.151, 5.95, 8.37], [3.136, 3.356, 7.379], [6.65, 8.46, 12.97], [9.757, 3.975, 6.467], [8.542, 7.23, 11.761], [4.71, 3.02, 7.351], [4.22, 2.37, 11.445], [1.888, 4.472, 9.448], [0.182, 9.459, 6.43], [2.316, 7.725, 6.132], [6.136, 0.165, 8.099], [9.752, 8.157, 6.092], [8.655, 4.036, 7.656], [6.038, 0.501, 6.539], [2.385, 9.432, 11.575], [9.465, 2.635, 5.662], [1.945, 4.933, 11.015], [4.958, 1.707, 6.413], [1.26, 6.576, 5.713], [10.224, 6.617, 6.277], [3.694, 8.671, 11.127], [3.266, 2.872, 13.998], [5.514, 2.463, 10.438], [7.917, 9.214, 15.045], [5.891, 5.716, 7.381], [1.317, 1.88, 8.68], [0.708, 3.971, 7.184], [6.005, 10.189, 9.677], [6.503, 4.708, 12.23], [0.189, 0.71, 8.839], [9.818, 6.382, 7.849], [8.552, 9.845, 11.756], [0.458, 9.828, 8.006], [9.933, 0.17, 5.714], [6.492, 3.597, 11.069], [9.016, 1.282, 6.43], [0.721, 5.96, 11.376], [6.062, 6.858, 6.207], [0.004, 0.395, 10.387], [9.345, 1.273, 8.051], [4.539, 5.926, 8.272], [4.569, 9.792, 10.344], [2.402, 7.455, 7.742], [10.374, 8.256, 10.526], [9.585, 5.311, 5.539], [1.865, 10.086, 12.957], [1.834, 3.516, 11.79], [4.741, 8.423, 7.794], [4.072, 7.72, 12.399], [10.1, 9.662, 11.35], [5.104, 2.772, 8.895], [7.589, 8.563, 11.648], [5.697, 9.625, 5.716], [1.774, 3.389, 8.25], [3.367, 5.524, 11.438], [5.662, 4.224, 6.781], [7.846, 6.598, 14.552], [3.788, 7.325, 8.549], [6.875, 8.879, 10.196], [3.745, 4.59, 22.76], [7.245, 9.843, 22.779], [5.495, 1.926, 21.664], [7.245, 0.811, 21.386], [2.005, 7.831, 19.509], [8.95, 9.837, 19.471], [5.497, 8.548, 23.148], [3.746, 3.337, 21.176], [7.249, 8.592, 21.193], [3.756, 2.352, 17.608], [3.943, 7.313, 17.359], [5.493, 5.738, 23.193], [5.492, 0.492, 23.2], [0.925, 3.241, 14.265], [5.631, 9.792, 19.024], [10.028, 2.759, 15.522], [3.883, 8.48, 18.975], [5.637, 6.21, 17.167], [5.561, 7.343, 19.505], [3.745, 0.81, 21.378], [8.986, 6.079, 17.536], [0.337, 3.608, 19.16], [3.745, 9.844, 22.776], [0.245, 0.811, 21.379], [0.245, 4.592, 22.766], [7.201, 3.571, 18.977], [3.747, 8.59, 21.192], [5.27, 0.9, 17.86], [7.244, 4.59, 22.764], [5.289, 4.739, 18.683], [1.995, 0.494, 23.196], [7.288, 4.703, 17.191], [7.328, 7.268, 17.5], [9.138, 4.683, 18.982], [1.997, 7.18, 21.673], [8.992, 3.298, 23.139], [7.246, 2.04, 17.726], [8.987, 2.217, 19.596], [3.694, 3.638, 19.123], [0.148, 8.536, 19.009], [8.998, 8.551, 23.149], [7.302, 8.63, 19.041], [0.518, 10.324, 18.077], [7.718, 9.914, 17.321], [7.246, 6.066, 21.38], [8.994, 1.929, 21.668], [4.06, 5.822, 13.692], [8.997, 7.181, 21.674], [1.997, 5.739, 23.194], [9.118, 0.657, 15.98], [8.372, 3.01, 14.724], [8.968, 7.286, 19.532], [3.386, 10.225, 17.957], [1.996, 3.299, 23.131], [0.24, 3.338, 21.182], [8.996, 0.494, 23.2], [1.995, 1.927, 21.662], [7.245, 3.338, 21.179], [4.933, 4.894, 15.698], [8.995, 5.739, 23.194], [0.247, 6.063, 21.38], [-0.168, 7.506, 17.378], [0.246, 8.589, 21.192], [9.102, 0.806, 18.127], [0.245, 9.845, 22.775], [5.496, 7.181, 21.672], [5.494, 3.296, 23.133], [2.007, 1.143, 17.602], [5.485, 2.276, 19.557], [1.98, 4.643, 18.906], [3.746, 6.063, 21.375], [1.995, 8.551, 23.146], [1.89, 1.723, 15.709], [8.583, 5.753, 13.724], [3.364, 7.578, 10.023], [8.218, 10.082, 16.019], [10.127, 4.873, 16.172], [4.285, 6.262, 12.236], [1.423, 6.215, 15.162], [0.244, 5.644, 15.062], [1.923, 2.093, 19.49], [4.839, 4.944, 14.324], [0.062, 2.379, 17.544], [3.2, 7.574, 14.98], [6.395, 2.914, 15.545], [5.664, 6.013, 11.856], [5.58, 0.9, 16.0], [9.922, 5.684, 13.946], [5.662, 7.612, 15.384], [5.705, 4.119, 13.599], [2.072, 2.611, 14.66], [2.467, 9.514, 14.307]]}, "notes_on_the_results": {"known_limit": "Where our DFT code holds a lanthanide's 4f shell in the core, it uses pslibrary's PAW files with an added f projector. That projector was set by agreement with VASP, so a repeat in VASP isn't wholly independent. "}, "run_times": ["melt and quench of 2 cells with the learned potential PET-MAD, 64 runs (164 atoms): 3,337 to 7,454 s each on 4 vCPUs (AMD EPYC).", "r²SCAN relaxation in our DFT code, 128 runs (164 atoms): 127 to 736 s each on 16 vCPUs (AMD EPYC, Intel Xeon).", "HSE06 single point in our DFT code, 4 runs (164 atoms): 388 to 731 s each on 16 vCPUs (AMD EPYC, Intel Xeon)."]}